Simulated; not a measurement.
{"formula": "Ni15GaGe4", "space_group": "P4/mmm", "property": "magnetic ground state among collinear orders", "method": {"name": "r²SCAN", "program": "dft", "known_error": "On metals of V to Ni other than oxides and halides in our tests, it told rightly whether a magnet has a net moment or is an antiferromagnet in 82 of 96, made strong magnets' net moments 14% too large on average, and gave moments to 13 of 22 that have no magnetic order. Its competing phases and elements may have used any of our builds. Put on one zero, their energies agreed within 0.13 meV per atom in nine of ten, but about one magnetic run in fifty ended in another state."}, "notes": ["The moments are spins alone, and a site's is that within a sphere whose radius is about 0.4 of its atom's shortest bond.", "A label such as Ni1 counts that element's sites, in the structure's order.", "Moments that are too large can reverse the polarisation's sign, as they do in iron.", "In our tests r²SCAN made most magnetic metals' net moments too large, a few by over half. A weak moment can be several times too large, and even a large one may not be real."], "caution": "Some of these results are doubtful; see the notes after them.", "structure": {"cell": {"a": 3.534, "c": 17.669}, "sites": [["Ni", "1a", 0, 0, 0], ["Ni", "2e", 0, 0.5, 0.5], ["Ni", "2g", 0, 0, 0.2008], ["Ni", "2g", 0, 0, 0.4002], ["Ni", "4i", 0, 0.5, 0.1005], ["Ni", "4i", 0, 0.5, 0.3002], ["Ga", "1c", 0.5, 0.5, 0], ["Ge", "2h", 0.5, 0.5, 0.1993], ["Ge", "2h", 0.5, 0.5, 0.3999]], "relaxed_in": "r²SCAN", "starting_structure": "a calculated one from the Alexandria database"}, "values": {"magnetic_order": "ferromagnetic", "kind_of_order_is_decided_in_this_method": false, "net_moment_μB_per_formula_unit": 1.78, "magnetisation_T": 0.094, "site_moments_μB": {"Ni1": 0.35, "Ni2": 0.06, "Ni3": 0.13, "Ni4": 0.06, "Ni5": 0.25, "Ni6": 0.08}, "spin_polarisation_at_fermi_level_percent": -69, "list_of_orders": [{"order": "parallel spins", "energy_meV_per_magnetic_atom": 0}, {"order": "spins opposed in all of the Ni5–Ni5 pairs at 14.12 Å", "energy_meV_per_magnetic_atom": 0.4}, {"order": "no moments", "energy_meV_per_magnetic_atom": 13.8}]}, "ground_state": {"method": "r²SCAN", "program": "dft", "energy_above_hull_meV_per_atom": 0}, "notes_on_the_results": {"notes": ["By their coarse meshes of k-points, the list's energies can be several meV off.", "The polarisation is averaged over about 0.1 eV, and is negative since it favours the minority spin.", "The magnetic order is undecided, since the lowest states are too close to rank with confidence. One of them has opposed spins and no net moment, and the values are for another. DFT often gives a metal weak moments that the real one lacks, so this one's may not be real.", "This is the lowest state found from 15 collinear starts. The list's distances and energies, per magnetic atom, are from rougher runs with fewer k-points, on the structure relaxed from parallel spins. With the full k-points, and relaxed only where that promised a gain, the best other state lies 0.8 meV per magnetic atom higher. The atoms that count as magnetic here are 1/3 of the Ni."]}}